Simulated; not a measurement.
{"formula": "ScSbTe", "space_group": "Pnma", "property": "Bader charges", "method": {"name": "r²SCAN+rVV10, with Bader's analysis of the density", "program": "our DFT code", "known_error": "In our tests on over 100 crystals, our DFT code's and VASP's mean charges of an element differed by 0.01 e in the median, and by about 0.3 e at most, in perchlorates, where our DFT code's match a calculation with all the electrons."}, "notes": ["A Bader charge is not an oxidation state: in a salt it's usually smaller, and in an alloy it also counts how the atoms share the space.", "Our own script averages the atoms' charges, and gives any maximum of the density on a bond between two like atoms of a non-metal or metalloid to those atoms.", "The values leave out spin–orbit coupling.", "The remaining notes are on the crystal's structure and ground state.", "The ground state's two gaps alone don't show whether spin–orbit coupling has inverted the bands.", "Without spin–orbit coupling, a narrow gap in r²SCAN+rVV10 of a compound of Sb, Te, Hg or Tl can be too wide as well as too narrow."], "structure": {"cell": {"a": 7.58, "b": 4.077, "c": 9.785}, "sites": [["Sc", "4c", 0.2292, 0.25, 0.1603], ["Sb", "4c", 0.1194, 0.25, 0.4552], ["Te", "4c", 0.0698, 0.25, 0.8467]], "relaxed_in": "r²SCAN+rVV10", "starting_structure": "a calculated one from the Alexandria database"}, "values": {"mean_charges_e": {"Sc": 1.59, "Sb": -0.55, "Te": -1.05}, "mean_basin_volumes_Å3": {"Sc": 12.2, "Sb": 28.6, "Te": 34.8}}, "ground_state": {"method": "r²SCAN+rVV10", "program": "our DFT code", "energy_above_hull_meV_per_atom": 65, "magnetic_order": "none"}, "run_times": {"this_property": ["Our DFT code, r²SCAN+rVV10 single point with Bader charges (12 atoms, 320 k-points): 17 s on 16 vCPUs (AMD EPYC)."]}}